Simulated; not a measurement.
{"formula": "C14H18N4O3", "space_group": "P-1", "property": "effective masses", "method": {"name": "r²SCAN+rVV10 without spin–orbit coupling or phonons, as the bare bands' conductivity masses, averaged over each edge's carriers at 300 K", "program": "The DFT code and BoltzTraP2 26.3.1"}, "notes": ["A carrier's mass is the harmonic mean over directions.", "The distance to the next band is the least at one k-point, among the states within 0.1 eV of the edge.", "A density-of-states mass gives the effective density of states at 300 K, and can lie under the conductivity mass where a band isn't parabolic.", "Values are capped at 50 mₑ. A heavier mass is only rough, and the interpolation's noise can make it far too light.", "Coordinates of k are in the reciprocal axes of the conventional cell.", "The remaining notes are on the crystal's structure and ground state.", "In a crystal of molecules, the gap in r²SCAN+rVV10 was typically 35 to 45% narrower than by G₀W₀ in our tests."], "caution": "Some of these results are doubtful; see the notes after them.", "values": {"electron_mass_mₑ": 4.9, "electron_masses_by_direction_mₑ": {"at 2° from a": 1.9, "at 9° from [111]": 16, "at 12° from [01−1]": "over 50"}, "electron_density_of_states_mass_mₑ": 6.4, "effective_density_of_conduction_states_at_300_K_per_cm3": 4.1e+20, "conduction_bottom_at": "zone-boundary point k = (0.5, 0, −0.5)", "distance_to_the_next_conduction_band_eV": 0.32, "hole_mass_mₑ": 11, "hole_masses_by_direction_mₑ": {"at 16° from b": 4.7, "at 14° from [101]": 17, "at 24° from [10−1]": "over 50"}, "hole_density_of_states_mass_mₑ": 9.4, "effective_density_of_valence_states_at_300_K_per_cm3": 7.2e+20, "valence_top_at": "near k = (−0.27, 0.55, 0.15)", "distance_to_the_next_valence_band_eV": 0.01}, "structure": {"cell": {"a": 7.758, "b": 10.301, "c": 10.489, "alpha": 105.96, "beta": 103.01, "gamma": 111.53}, "sites": [["C", "2i", 0.0073, 0.3138, 0.1326], ["C", "2i", 0.0683, 0.586, 0.2065], ["C", "2i", 0.1172, 0.4602, 0.1464], ["C", "2i", 0.1591, 0.2215, 0.9966], ["C", "2i", 0.1709, 0.684, 0.364], ["C", "2i", 0.1952, 0.8323, 0.4108], ["C", "2i", 0.2228, 0.6236, 0.4612], ["C", "2i", 0.2688, 0.4797, 0.0887], ["C", "2i", 0.2682, 0.1349, 0.5155], ["C", "2i", 0.2711, 0.9206, 0.5564], ["C", "2i", 0.2947, 0.711, 0.607], ["C", "2i", 0.3179, 0.8594, 0.6549], ["C", "2i", 0.3372, 0.5164, 0.6669], ["C", "2i", 0.4037, 0.9842, 0.135], ["H", "2i", 0.0923, 0.4652, 0.8166], ["H", "2i", 0.1086, 0.7098, 0.8222], ["H", "2i", 0.0898, -0.003, 0.9142], ["H", "2i", 0.0927, 0.6596, 0.1474], ["H", "2i", 0.1111, 0.0776, 0.4465], ["H", "2i", 0.1508, 0.8762, 0.3334], ["H", "2i", 0.2023, 0.5082, 0.4224], ["H", "2i", 0.1866, 0.4289, 0.5959], ["H", "2i", 0.2664, 0.1121, 0.866], ["H", "2i", 0.3101, 0.2514, 0.5812], ["H", "2i", 0.3331, 0.908, 0.183], ["H", "2i", 0.3606, 0.1335, 0.4508], ["H", "2i", 0.3504, 0.0696, 0.1443], ["H", "2i", 0.3686, 0.9199, 0.0235], ["H", "2i", 0.3795, 0.4979, 0.7639], ["H", "2i", 0.4137, 0.7117, 0.1783], ["H", "2i", 0.4428, 0.5127, 0.6137], ["H", "2i", 0.5117, 0.6264, 0.0657], ["O", "2i", 0.3041, 0.0668, 0.6134], ["O", "2i", 0.3462, 0.6629, 0.711], ["O", "2i", 0.3837, 0.9451, 0.7972], ["N", "2i", 0.0282, 0.1937, 0.0632], ["N", "2i", 0.1577, 0.0991, 0.9062], ["N", "2i", 0.2851, 0.3601, 0.0112], ["N", "2i", 0.3992, 0.618, 0.1045]], "relaxed_in": "r²SCAN+rVV10", "starting_structure": "a measured one from the Crystallography Open Database"}, "ground_state": {"method": "r²SCAN+rVV10", "program": "dft", "energy_above_hull_meV_per_atom": 206, "magnetic_order": "none"}, "notes_on_the_results": {"notes": ["Electrons, whose edge lies at the zone-boundary point k = (0.5, 0, −0.5): 1.89 mₑ at 2° from a, 16.5 at 9° from [111] and 56 at 12° from [01−1], with a harmonic mean of 4.93. Their density-of-states mass, with all bands and valleys, is 6.40 mₑ. At the edge's own wavevector, the next band lies 0.48 eV higher. Among the states within 0.1 eV of the edge, that vertical distance falls to about 0.32 eV.", "Holes, whose edge lies at a point near k = (−0.27, 0.55, 0.15): 4.69 mₑ at 16° from b, 17.3 at 14° from [101] and 170 at 24° from [10−1], with a harmonic mean of 10.8. Their density-of-states mass, with all bands and valleys, is 9.41 mₑ. At the edge's own wavevector, the next band lies 0.17 eV lower. Among the states within 0.1 eV of the edge, that vertical distance falls to about 0.01 eV.", "HSE06 puts the valence top at zone-boundary point k = (0, 0.5, 0), so the holes' masses may differ from these."], "on_the_method": {"known_error": "We have no test on crystals of molecules or on bands as narrow as its electrons' and holes', whose masses depend strongly on the functional, and whose real carriers often hop as small polarons."}}, "run_times": {"this_property": ["r²SCAN+rVV10 single point with band energies, 6 runs (78 atoms, 18 k-points): from 12 s (bands at 2 k-points) to 2.5 min (bands at 198 k-points) on 16 vCPUs (Intel Xeon), summing to 8.3 min.", "BoltzTraP2, band interpolation and Boltzmann transport (78 atoms, 6 bands, 492 irreducible k-points): 4 s on 4 vCPUs (AMD EPYC).", "Together these used 2.2 vCPU-hours."]}}